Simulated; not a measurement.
{"property": "core-level binding energies and their shifts (XPS)", "surface": "α-cristobalite SiO₂(101) with 4.9 single silanols per nm²", "species": "What this step leaves on the surface.", "step": "Oxidant's insertion, on α-cristobalite SiO₂(101) with 4.9 single silanols per nm²: first Ge₂H₆ binds at O–H and loses GeH₃ as GeH₄; and in this step O₃ enters the grafted atom's bond to H", "equation": "O–GeH₃* + O₃ → O–GeH₂(OOOH)*", "notation": "A star marks what is bound to the surface. The atoms before a grafted atom count the surface's hydrogens that its ligands have taken, and it may be bonded to more. GeH₃ is germyl.", "molecules": ["Ge₂H₆, digermane", "O₃, ozone"], "structure_from": "r²SCAN+rVV10 in our DFT code relaxed it, after a search with a learned potential. In that functional the step's energy is -3.35 eV, where a negative one is downhill. That doesn't show that the step occurs, and the product may have lower forms.", "slab": "The slab was cut from the bulk crystal, with two sheets of tetrahedra. Its lowest layers are held at the bulk's places, and their cut bonds are capped with H. Its top was annealed with the learned potential PET-MAD-S 1.6, and r²SCAN+rVV10 then chose among several forms. Here its cell has 67 O, 32 Si, 18 H and Ge in all, on 1.63 nm², which makes 0.61 of the added species per nm².", "definition": "A binding energy is the energy that takes one electron out of that atom's core shell, with the other electrons relaxed and the nuclei held, as in the main line of an X-ray photoelectron spectrum (XPS). It counts from the clean face's vacuum level, with the substrate's own lines held where they are on the clean face, as spectra are aligned in practice. A measured spectrum counts from the sample's Fermi level, and so lies several eV lower, so it's the distances between the lines here, the substrate's included, that compare with one. A shift is this line less the other, so that a positive one is a higher binding energy. Its initial-state part is the change in the depth of the shell's Kohn–Sham level without a hole, and its final-state part is the rest, which is negative where the hole is better screened. Satellites, multiplets and vibrations are left out.", "method": "Plane-wave PAW DFT in VASP 6.6.1, in r²SCAN, HSE06 and PBEsol, all on that one structure, with a cutoff of 450 eV, real-space projectors, Gaussian smearing of 0.05 eV, the Γ point, and the Coulomb kernel cut off across the vacuum. The PAW files are O, Si_GW, H and Ge_d. Each energy is the difference of two self-consistent total energies, with and without the hole (ΔSCF). The hole is spherical and has no spin, and the rest of the core is frozen. The runs have no spin. The electron leaves the slab. Our own classical correction turns the thin slab, with a hole in every cell, into a thick solid with one hole. It treats the hole as a charge in a layered dielectric (after Komsa and Pasquarello, Phys. Rev. Lett. 110, 095505, 2013), whose permittivity is the slab's own answer to a field in r²SCAN. With a hole the bands' fillings are held, with few or no empty bands, so VASP's warnings of too few bands and of their order are expected. The energy is minimised until a step gains under 3 meV, or for at most 16 steps (twice, if those still gain over 30), in PBEsol from the ground state's orbitals, and then in each other functional from the last one's. That aims at the state which grows out of the ground state, though where the hole pulls an empty level down, electrons can drift into it. Ge's 3d shell is in the valence, so a hole in its 3p shell stands in for one in 3d. Charges are Bader's, from critic2, and count the hole's own. They're only a rough guide to a shift, since a hole makes its atom's basin swell, and the border between two atoms of one element moves easily. So a species' gain of Bader electrons overstates what the hole draws from the slab, most of all where its atom is bonded to the surface. A bond here is a distance within about 0.4 Å of the sum of two covalent radii.", "scale": "The calculation gives only differences, so each functional is made to match one measured line of each element, which no shift depends on: Ge 3d5/2 at 36.85 eV in GeH4 gas (our estimate from the unresolved doublet's 36.9 eV in Perry and Jolly, 1973, on a later calibration); O 1s at 539.9 eV in H2O gas (as given by Ozaki et al., 2016); Si 2p3/2 at 107.1 eV in SiH4 gas (our estimate from the 107.3 eV that Ozaki et al., 2016 give for Si 2p, which we take for the doublet's centre).", "known_errors": "Our lab check was on OH, water and small molecules on oxides, half of them on TiO₂. r²SCAN missed 14 measured shifts between two lines of one element in one sample by 0.30 eV on average, or 11% of their mean size (HSE06 by 0.31 eV and PBEsol by 0.29 eV), and by 1.1 at most, and had the right sign in 14 of the 14 of 0.2 eV or more. It missed 4 distances between lines of unlike elements by 0.34 eV on average, or 0.16% (HSE06 by 0.26 eV and PBEsol by 0.53 eV), and by 0.5 at most. That met our own marks. It had no case like this one, with such a species on this sort of substrate, so these values' errors may be larger. On the molecules by which we chose the PAW files, r²SCAN's shifts differed on average from those of all-electron PySCF, whose whole core relaxes, by 0.04 eV for Ge (1%; 5 molecules; 0.10 eV in the final-state part alone), 0.03 eV for O (2%; 8 molecules; 0.05 eV in the final-state part alone) and 0.18 eV for Si (7%; 6 molecules; 0.11 eV in the final-state part alone). In tests on a few insulators and semiconductors, a line moved by 0.03 eV on average and 0.16 at most with the holes twice as far apart, at the same coverage (21 holes, in PBEsol); by 0.03 eV on average and 0.10 at most with a thicker slab (9 holes, in PBEsol); by 0.01 eV on average and 0.08 at most with a finer k-mesh (15 holes, in PBEsol); by 0.03 eV on average and 0.13 at most with a cutoff of 600 eV and exact projectors (9 holes, in r²SCAN). Between our thin slabs of one compound, the distance of the substrate's own lines from each other varies by up to about 0.4 eV (0.7 in SrTiO₃). No shift of a surface species from a free molecule was checked against measurements, and such a one also has the error of the face's vacuum level. The lines are for this coverage, and include the field of the species in the other cells. In three PBEsol tests outside metals, a quarter of the coverage moved a line by 0.14 to 0.37 eV, or 14 to 27% of the species' change to the vacuum level. A line also depends on its structure: bonds 0.02 Å shorter moved one molecule's Hf 4f by 0.22 eV.", "substrate": {"about": "Its own lines are of a hole on one atom near the clean slab's middle, which is only 4 Å under its outermost atoms, moved by their initial-state shifts to the mean of that element's atoms there.", "binding_energy_eV": {"Si 2p3/2": {"r²SCAN": 108.64, "HSE06": 108.69, "PBEsol": 108.4}, "O 1s": {"r²SCAN": 537.97, "HSE06": 537.95, "PBEsol": 537.94}}, "electronic_permittivity_in_the_slab's_middle_in_r²SCAN": 2.2, "change_of_the_vacuum_level_from_the_clean_face's_in_r²SCAN_eV": 0.06}, "lines": [{"line": "Ge 3d5/2", "atom": "Ge1", "which_is": "Ge in GeH3O3, bonded to 2 H and O, and to O of the surface", "atoms_like_it_with_itself": 1, "bond_lengths_ang": {"H": [1.52, 1.52], "O": [1.8], "surface O": [1.77]}, "height_over_the_clean_face's_outermost_heavy_atom_ang": 1.2, "binding_energy_eV": {"r²SCAN": 37.65, "HSE06": 37.75, "PBEsol": 37.52}, "shifts": [{"from": "free Ge2H6's Ge bonded to 3 H and Ge", "eV": {"r²SCAN": 1.28, "HSE06": 1.36, "PBEsol": 1.14}, "initial-state_part_in_r²SCAN_eV": 1.63, "final-state_part_in_r²SCAN_eV": -0.35}], "in_r²SCAN": {"bader_charge_without_and_with_the_hole_e": [1.86, 2.04], "species'_gain_of_bader_electrons_with_the_hole": 0.21, "correction_for_the_hole's_images_already_included_eV": 2.19}}, {"line": "O 1s", "atom": "O2", "which_is": "O in GeH3O3, bonded to H and O", "atoms_like_it_with_itself": 1, "bond_lengths_ang": {"H": [0.98], "O": [1.43]}, "hydrogen_bonds": ["accepted from O, 1.88 Å from the H", "donated to O, 1.94 Å from the H"], "height_over_the_clean_face's_outermost_heavy_atom_ang": 1.4, "binding_energy_eV": {"r²SCAN": 539.48, "HSE06": 539.57, "PBEsol": 539.44}, "shifts": [{"from": "the substrate's own line", "eV": {"r²SCAN": 1.51, "HSE06": 1.62, "PBEsol": 1.5}, "initial-state_part_in_r²SCAN_eV": 1.58, "final-state_part_in_r²SCAN_eV": -0.07}, {"from": "free O3's O bonded to O", "eV": {"r²SCAN": -2.27, "HSE06": -2.19, "PBEsol": -2.33}, "initial-state_part_in_r²SCAN_eV": -1.01, "final-state_part_in_r²SCAN_eV": -1.26}], "in_r²SCAN": {"bader_charge_without_and_with_the_hole_e": [-0.61, -0.43], "species'_gain_of_bader_electrons_with_the_hole": 0.12, "correction_for_the_hole's_images_already_included_eV": 2.22}}, {"line": "O 1s", "atom": "O3", "which_is": "O in GeH3O3, bonded to O and Ge", "atoms_like_it_with_itself": 1, "bond_lengths_ang": {"O": [1.45], "Ge": [1.8]}, "height_over_the_clean_face's_outermost_heavy_atom_ang": 2.1, "binding_energy_eV": {"r²SCAN": 538.67, "HSE06": 538.76, "PBEsol": 538.71}, "shifts": [{"from": "the substrate's own line", "eV": {"r²SCAN": 0.7, "HSE06": 0.81, "PBEsol": 0.77}, "initial-state_part_in_r²SCAN_eV": 1.27, "final-state_part_in_r²SCAN_eV": -0.57}, {"from": "free O3's O bonded to O", "eV": {"r²SCAN": -3.08, "HSE06": -2.99, "PBEsol": -3.06}, "initial-state_part_in_r²SCAN_eV": -1.31, "final-state_part_in_r²SCAN_eV": -1.77}], "in_r²SCAN": {"bader_charge_without_and_with_the_hole_e": [-0.61, -0.34], "species'_gain_of_bader_electrons_with_the_hole": 0.13, "correction_for_the_hole's_images_already_included_eV": 2.23}}, {"line": "O 1s", "atom": "O4", "which_is": "O in GeH3O3, bonded to 2 O", "atoms_like_it_with_itself": 1, "bond_lengths_ang": {"O": [1.43, 1.45]}, "height_over_the_clean_face's_outermost_heavy_atom_ang": 2.5, "doubt": "Its energy was slow to settle, probably as electrons drifted into a level that the hole pulls down. So every functional's value may include some or all of that transfer, and a measured line may be split, or lie higher. ", "binding_energy_eV": {"r²SCAN": 540.99, "HSE06": 541.07, "PBEsol": 541.05}, "shifts": [{"from": "the substrate's own line", "eV": {"r²SCAN": 3.02, "HSE06": 3.12, "PBEsol": 3.11}, "initial-state_part_in_r²SCAN_eV": 3.09, "final-state_part_in_r²SCAN_eV": -0.07}, {"from": "free O3's O bonded to 2 O", "eV": {"r²SCAN": -6.3, "HSE06": -6.45, "PBEsol": -6.2}, "initial-state_part_in_r²SCAN_eV": -4.51, "final-state_part_in_r²SCAN_eV": -1.79}], "in_r²SCAN": {"bader_charge_without_and_with_the_hole_e": [-0.05, 0.05], "species'_gain_of_bader_electrons_with_the_hole": 0.12, "correction_for_the_hole's_images_already_included_eV": 2.23}}, {"line": "O 1s", "atom": "O5", "which_is": "surface O bonded to Si, and to Ge of the species", "atoms_like_it_with_itself": 1, "bond_lengths_ang": {"Si": [1.61], "species Ge": [1.77]}, "height_over_the_clean_face's_outermost_heavy_atom_ang": -0.3, "binding_energy_eV": {"r²SCAN": 537.6, "HSE06": 537.59, "PBEsol": 537.6}, "shifts": [{"from": "the substrate's own line", "eV": {"r²SCAN": -0.37, "HSE06": -0.36, "PBEsol": -0.34}, "initial-state_part_in_r²SCAN_eV": -0.05, "final-state_part_in_r²SCAN_eV": -0.32}], "in_r²SCAN": {"bader_charge_without_and_with_the_hole_e": [-1.47, -0.84], "correction_for_the_hole's_images_already_included_eV": 2.06}}], "agreement_of_the_functionals": {"shifts_whose_sign_they_agree_on": 8, "shifts_whose_sign_they_disagree_on": 0, "their_mean_span": "0.13 eV, or 6% of the shifts' mean size"}, "clean_face's_top_atoms'_binding_energies_in_r²SCAN_eV": ["O bonded to H and Si, 0.3 Å deep: 538.52", "O bonded to 2 Si, 1.3 Å deep: 538.13", "O bonded to 2 Si, 1.9 Å deep: 538.04", "O bonded to 2 Si, 2.9 Å deep: 537.98"], "structure": {"about": "In Å, with z along the outward normal. The atoms with lines are numbered, and the rest of the species and the slab's nearest atoms follow.", "cell_ang": [[12.857, 0.0, 0.0], [-2.052, 12.692, 0.0], [0.0, 0.0, 21.0]], "atoms": ["Ge1 0.00 0.00 0.00", "O2 2.41 2.30 0.18", "O3 0.33 1.53 0.88", "O4 1.74 1.56 1.21", "O5 0.83 0.23 -1.54", "H 2.85 1.59 -0.34", "H 0.65 -1.16 0.72", "H -1.51 0.00 -0.20", "Si 0.71 -0.39 -3.03", "H 1.07 3.30 -0.67", "O 4.29 0.62 -1.18", "H 4.34 -0.34 -1.11", "O 1.28 0.71 -4.07", "O 1.57 -1.75 -3.14", "O -0.81 -0.82 -3.38", "O 3.27 2.16 -3.00", "O 0.44 3.84 -1.17", "Si 4.58 1.29 -2.64", "O -3.31 -0.95 -2.56", "O -2.13 1.39 -3.13", "Si 2.07 2.13 -4.09", "Si -2.28 -0.17 -3.54", "H -1.76 3.45 -1.21"]}, "run_times": ["the ground state of a slab in VASP, in PBEsol and then r²SCAN and then HSE06, with its answer to a field (118 atoms): 1,475 s on 16 vCPUs (AMD EPYC).", "a core hole of a slab in VASP, in PBEsol and then r²SCAN and then HSE06, 5 runs (118 atoms): 603 to 1,094 s each on 16 vCPUs (AMD EPYC, Intel Xeon)."]}